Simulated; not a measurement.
{"formula": "Li2MnGe3O8", "space_group": "R-3m", "property": "orbital make-up of the electronic states", "method": {"name": "r²SCAN+U (U = 1.7 eV on Mn), with Löwdin's projections of the states", "program": "our DFT code", "known_error": "In our tests on eleven compounds of Cr to Ni, VASP's U, which acts on other orbitals than our DFT code's, gave the d states 1 to 9 points more of the valence edge, in one made the lowest empty state another band's, and moved the d states' centre up by up to 0.4 eV and the anion's p down by up to 0.6 in the five where those were compared, while another choice of orbitals often changes a share by 10 to 60% of itself."}, "notes": ["Our DFT code projects the states on free atoms' orbitals, made orthogonal by Löwdin's method, and our own script averages over energy, so counts and shares are approximate.", "A shell's centre is the mean energy of the middle 80% of its filled states, over all its element's atoms, and its marks are the means around their 10% and 90% points. Its count includes its share of the bonds, so a formally empty shell has one too.", "What a shell has below the lowest energy that is counted, as in the 2s bands of N, O and F, is left out, so its count can be short.", "Energies are from the valence-band top, and states are counted down to −12 eV, or −17 for Ge 4s. A shell may have gaps between its marks, so its centre is a mean and needn't be a level. Weight in a distant band can pull a mark far out, and the centre too.", "The U lowers the filled states of the shell that it acts on and raises the empty ones, so these figures depend on its size.", "The shares of the highest filled and the lowest empty state are means over any states that are degenerate with them. Those within 0.3 eV can differ, since a flatter band nearby can outweigh that state.", "The remaining notes are on the crystal's structure and ground state.", "In our tests on oxides of divalent Mn or Ni, the gap in r²SCAN with a U was mostly too narrow, by up to 1.8 eV.", "r²SCAN+U can choose the wrong magnetic order, or give one to a crystal that really has none."], "caution": "Some of these results are doubtful; see the notes after them.", "values": {"filled_shells": {"Mn 3d": {"electrons_per_atom": 5.2, "centre_eV": -2.45, "lower_mark_eV": -5.1, "upper_mark_eV": -0.1}, "Ge 4s": {"electrons_per_atom": 0.6, "centre_eV": -9.13, "lower_mark_eV": -9.9, "upper_mark_eV": -7.6}, "Ge 4p": {"electrons_per_atom": 0.9, "centre_eV": -6.17, "lower_mark_eV": -7.4, "upper_mark_eV": -4.3}, "O 2p": {"electrons_per_atom": 5.1, "centre_eV": -4.38, "lower_mark_eV": -7.7, "upper_mark_eV": -2.6}}, "shares_within_0.3_eV_of_the_valence_band_top_percent": {"Mn 3d": 52, "O 2p": 45, "Ge 4p": 1, "the rest": 3}, "shares_within_0.3_eV_of_the_conduction_band_bottom_percent": {"Ge 4s": 23, "O 2p": 13, "Mn 3d": 6, "the rest": 57}, "shares_of_the_highest_filled_state_percent": {"Mn 3d": 50, "O 2p": 47, "Ge 4p": 1, "the rest": 2}, "shares_of_the_lowest_empty_state_percent": {"Ge 4s": 22, "O 2p": 10, "Mn 3d": 6, "the rest": 61}}, "structure": {"cell": {"a": 5.737, "c": 15.287}, "sites": [["Li", "6c", 0, 0, 0.3877], ["Mn", "3a", 0, 0, 0], ["Ge", "9d", 0.5, 0, 0.5], ["O", "6c", 0, 0, 0.2361], ["O", "18h", 0.1534, 0.8466, 0.1]], "relaxed_in": "r²SCAN+U (U = 1.7 eV on Mn)", "starting_structure": "a calculated one, made by putting other elements into a structure from the Materials Project or the Crystallography Open Database and relaxing it with the learned potential PET-OMat"}, "ground_state": {"method": "r²SCAN+U", "program": "our DFT code", "energy_above_hull_meV_per_atom": 38, "magnetic_order": "antiferromagnetic"}, "notes_on_the_results": {"notes": ["The rest of the states lies in shells that aren't named, such as most elements' outer s, or in no orbital, as between the atoms. At the conduction-band bottom it is so large that the named shells are a poor description. Most metals' empty p shells aren't projected on, so their neighbours' counts and shares take in part of that weight.", "The remaining notes are on the crystal's structure and ground state.", "The crystal lies 38 meV per atom above another structure of this formula, one built by analogy with a form of Li₂CoGe₃O₈, in space group P2_13."]}, "run_times": {"this_property": ["Our DFT code, r²SCAN+U single point with density of states (28 atoms, 5×5×5 k-mesh, 12×12×12 k-mesh for the density of states, spin-polarised): 66 s on 16 vCPUs (AMD EPYC)."]}}